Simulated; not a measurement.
{"formula": "CaYV2O6", "space_group": "Pc", "property": "effective masses", "method": {"name": "r²SCAN+U without spin–orbit coupling or phonons, as the bare bands' conductivity masses, averaged over each edge's carriers at 300 K", "program": "The DFT code and BoltzTraP2 26.3.1"}, "notes": ["A carrier's mass is the harmonic mean over directions.", "The distance to the next band is the least at one k-point, among the states within 0.1 eV of the edge.", "The moments are held in their order, which a real crystal may have lost at 300 K. Another order, even of nearly the same energy, can halve or double a heavy mass.", "Values are capped at 50 mₑ. A heavier mass is only rough, and the interpolation's noise can make it far too light.", "These masses can depend strongly on the U, and with the same U two codes differed by a quarter in one of our tests. Real carriers in such a crystal may hop as small polarons, which are left out.", "Coordinates of k are in the reciprocal axes of the conventional cell.", "The remaining notes are on the crystal's structure and ground state.", "In our tests on oxides, the gap in r²SCAN with a U missed measured ones by 0.5 eV on average, and was about as often too wide as too narrow.", "r²SCAN+U can choose the wrong magnetic order, or give one to a crystal that really has none."], "caution": "Some of these results are doubtful; see the notes after them.", "values": {"electron_mass_mₑ": 3.6, "electron_masses_by_direction_mₑ": {"along b": 2.3, "along a": 2.6, "normal to the ab plane": "over 50"}, "electron_density_of_states_mass_mₑ": 8.6, "effective_density_of_conduction_states_at_300_K_per_cm3": 6.3e+20, "conduction_bottom_at": "zone-boundary point k = (0, 0.5, 0)", "distance_to_the_next_conduction_band_of_its_spin_eV": 0.01, "hole_mass_mₑ": 6.2, "hole_masses_by_direction_mₑ": {"along b": 2.9, "along a": 7.3, "normal to the ab plane": "over 50"}, "hole_density_of_states_mass_mₑ": 11, "effective_density_of_valence_states_at_300_K_per_cm3": 9e+20, "valence_top_at": "zone-boundary point k = (0.5, 0.5, 0)", "distance_to_the_next_valence_band_of_its_spin_eV": 0.06}, "structure": {"cell": {"a": 5.266, "b": 5.505, "c": 9.222, "beta": 124.51}, "sites": [["Ca", "2a", 0, 0.1959, 0], ["Y", "2a", 0.4748, 0.3154, 0.4988], ["V", "2a", 0.2383, 0.2458, 0.7497], ["V", "2a", 0.7383, 0.2465, 0.2491], ["O", "2a", 0.0943, 0.0535, 0.3006], ["O", "2a", 0.3959, 0.4566, 0.202], ["O", "2a", 0.4809, 0.0632, 0.7007], ["O", "2a", 0.573, 0.2805, 0.999], ["O", "2a", 0.8857, 0.2219, 0.4989], ["O", "2a", 0.9972, 0.4462, 0.7916]], "relaxed_in": "r²SCAN+U (U = 1 eV on V)", "starting_structure": "a guess, made by putting other elements into another crystal's structure, and relaxing or resizing it with learned potentials"}, "ground_state": {"method": "r²SCAN+U", "program": "dft", "energy_above_hull_meV_per_atom": 6, "magnetic_order": "antiferromagnetic"}, "notes_on_the_results": {"notes": ["Electrons, whose edge lies at the zone-boundary point k = (0, 0.5, 0): 2.28 mₑ along b, 2.59 along a and 70 normal to the ab plane, with a harmonic mean of 3.57. Their density-of-states mass, with all bands and valleys, is 8.61 mₑ. At the edge's own wavevector, the next band of its spin lies 0.16 eV higher. Among the states within 0.1 eV of the edge, that vertical distance falls to about 0.01 eV.", "Holes, whose edge lies at the zone-boundary point k = (0.5, 0.5, 0): 2.91 mₑ along b, 7.29 along a and over 250 normal to the ab plane, with a harmonic mean of 6.19. Their density-of-states mass, with all bands and valleys, is 10.8 mₑ. At the edge's own wavevector, the next band of its spin lies 0.27 eV lower. Among the states within 0.1 eV of the edge, that vertical distance falls to about 0.06 eV.", "The gap of these bands, 0.73 eV, is well under HSE06's, 1.94, but HSE06 can overstate the gaps of such compounds, so either may be the nearer.", "The remaining notes are on the crystal's structure and ground state.", "The crystal's structure is within 0.1 Å of space group Pmn2_1.", "The crystal lies 6 meV per atom above another structure of this formula, one built by analogy with a form of CaNdMn₂O₆, in space group P2_1."], "on_the_method": {"known_error": "We have no test on magnets or on bands as narrow as its electrons' and holes', whose masses depend strongly on the functional and the U, and whose real carriers often hop as small polarons."}}, "run_times": {"this_property": ["r²SCAN+U single point with band energies, 5 runs (20 atoms, 200 k-points, spin-polarised): from 76 s (bands at 122 k-points) to 2.2 min (bands at 320 k-points) on 16 vCPUs (AMD EPYC), summing to 9.5 min.", "BoltzTraP2, band interpolation and Boltzmann transport (20 atoms, 8 bands, 657 irreducible k-points): 13 s on 4 vCPUs (AMD EPYC).", "Together these used 2.5 vCPU-hours."]}}